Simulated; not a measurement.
{"formula": "KLu(SeO4)2", "space_group": "R-3", "property": "orbital make-up of the electronic states", "method": {"name": "r²SCAN, with Löwdin's projections of the states", "program": "our DFT code", "known_error": "In our tests on 61 crystals, our DFT code and VASP agreed within 0.05 eV on a centre and 1 point on a share nine times in ten, but another choice of orbitals often changes a share by 10 to 60% of itself, and typically moves a centre by 0.1 eV, or by 0.3 for an early metal's d and 0.7 for a metal's p."}, "notes": ["Our DFT code projects the states on free atoms' orbitals, made orthogonal by Löwdin's method, and our own script averages over energy, so counts and shares are approximate.", "A shell's centre is the mean energy of the middle 80% of its filled states, over all its element's atoms, and its marks are the means around their 10% and 90% points. Its count includes its share of the bonds, so a formally empty shell has one too.", "What a shell has below the lowest energy that is counted, as in the 2s bands of N, O and F, is left out, so its count can be short.", "Energies are from the valence-band top, and states are counted down to −12 eV, or −17 for K 3p. A shell may have gaps between its marks, so its centre is a mean and needn't be a level. Weight in a distant band can pull a mark far out, and the centre too.", "The shares of the highest filled and the lowest empty state are means over any states that are degenerate with them. Those within 0.3 eV can differ, since a flatter band nearby can outweigh that state.", "The d shell of Lu is wide enough to take in part of the neighbours' states, so its weight in the filled states can be too high.", "r²SCAN puts Lu's filled 4f levels too high, so their centre is too shallow, and their share of the highest filled states can be too high.", "These states are calculated without spin–orbit coupling, which would split Lu 4f and Se 4p.", "The remaining notes are on the crystal's structure and ground state.", "The gap in r²SCAN is typically 20 to 30% too narrow, by our tests."], "caution": "Some of these results are doubtful; see the notes after them.", "values": {"filled_shells": {"K 3p": {"electrons_per_atom": 6.0, "centre_eV": -10.67, "lower_mark_eV": -10.7, "upper_mark_eV": -10.6}, "Lu 5d": {"electrons_per_atom": 1.1, "centre_eV": -3.19, "lower_mark_eV": -7.2, "upper_mark_eV": -0.9}, "Lu 4f": {"electrons_per_atom": 14.0, "centre_eV": -1.54, "lower_mark_eV": -1.9, "upper_mark_eV": -1.0}, "Se 4p": {"electrons_per_atom": 1.4, "centre_eV": -5.17, "lower_mark_eV": -5.7, "upper_mark_eV": -3.3}, "O 2p": {"electrons_per_atom": 4.9, "centre_eV": -1.97, "lower_mark_eV": -5.7, "upper_mark_eV": -0.2}}, "shares_within_0.3_eV_of_the_valence_band_top_percent": {"O 2p": 94, "Lu 4f": 3, "the rest": 1}, "shares_within_0.3_eV_of_the_conduction_band_bottom_percent": {"O 2p": 30, "the rest": 70}, "shares_of_the_highest_filled_state_percent": {"O 2p": 97, "Lu 4f": 1, "the rest": 1}, "shares_of_the_lowest_empty_state_percent": {"O 2p": 27, "the rest": 73}}, "structure": {"cell": {"a": 5.22, "c": 23.425}, "sites": [["K", "3a", 0, 0, 0], ["Lu", "3b", 0, 0, 0.5], ["Se", "6c", 0, 0, 0.2471], ["O", "6c", 0, 0, 0.316], ["O", "18f", 0.0283, 0.3784, 0.8891]], "relaxed_in": "r²SCAN", "starting_structure": "a calculated one, made by putting other elements into a structure from the Materials Project or the Crystallography Open Database and relaxing it with the learned potential PET-OMat"}, "ground_state": {"method": "r²SCAN", "program": "our DFT code", "energy_above_hull_meV_per_atom": 5, "magnetic_order": "none"}, "notes_on_the_results": {"notes": ["The highest energy at which K 3p holds most of the states is −10.63 eV, and the next band begins 1.05 eV above that.", "The rest of the states lies in shells that aren't named, such as most elements' outer s, or in no orbital, as between the atoms. At the conduction-band bottom it is so large that the named shells are a poor description. Most metals' empty p shells aren't projected on, so their neighbours' counts and shares take in part of that weight.", "The remaining notes are on the crystal's structure and ground state.", "The crystal lies 5 meV per atom above another structure of this formula, one built by analogy with a form of KCeS₂O₈, in space group P-1."]}, "run_times": {"this_property": ["Our DFT code, r²SCAN single point with density of states (12 atoms, 6×6×6 k-mesh, 13×13×13 k-mesh for the density of states): 14 s on 16 vCPUs (AMD EPYC)."]}}